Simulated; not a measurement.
{"formula": "MgZnS2", "space_group": "P-4m2", "property": "surface energy and band edges", "of": {"face": "(1 0 0)", "terminations": ["MgS, with ZnS at 1.95 Å beneath it as cut", "ZnS, with MgS at 1.95 Å beneath it as cut"]}, "method": {"name": "r²SCAN on a slab, with HSE06 for the band edges that are marked so", "program": "dft", "known_error": "In our tests on ten faces, ionisation energies were on average 0.4 eV off in HSE06 and 0.8 in r²SCAN, and up to 1.1 and 1.7 too low (MgO), and seven faces' affinities 0.3 and 0.4 eV off on average, and up to 0.9 and 1.2; the surface energy is untested."}, "notes": ["The cut breaks 4.6 Mg–S (2.43 Å) and 4.6 Zn–S (2.35 Å) bonds per nm², for the two new faces together.", "The slab's two sides differ, so its energy and stress are their means, and any pair of numbers is in the order of the terminations.", "The slab is bare and stoichiometric. A learned potential (PET-OMat) chose its cut and starting positions, from which r²SCAN relaxed it, with its middle held. A reconstruction may have been missed.", "The remaining notes are on the crystal's structure and ground state.", "The gap in r²SCAN is typically 20 to 30% too narrow, by our tests."], "values": {"mean_surface_energy_J_per_m2": 0.6, "ionisation_energy_eV": [6.22, 6.88], "electron_affinity_eV": [3.0, 3.65], "ionisation_energy_hse06_eV": [6.67, 7.29], "electron_affinity_hse06_eV": [2.86, 3.48], "mean_tensile_surface_stress_averaged_over_directions_N_per_m": 0.2, "outer_atoms_move_out_from_slab_middle_A": [{"Mg": -0.34, "S": 0.11}, {"Zn": -0.45, "S": 0.13}]}, "structure": {"cell": {"a": 3.901, "c": 5.545}, "sites": [["Mg", "1a", 0, 0, 0], ["Zn", "1c", 0.5, 0.5, 0.5], ["S", "2g", 0, 0.5, 0.2626]], "relaxed_in": "r²SCAN", "starting_structure": "a calculated one from the Materials Project", "slab": {"atoms": 24, "thickness_A": 23.4, "surface_cell": {"a": 3.9, "b": 5.54, "gamma": 90.0}}}, "ground_state": {"method": "r²SCAN", "program": "dft", "energy_above_hull_meV_per_atom": 31, "magnetic_order": "none"}, "run_times": {"this_property": ["The learned potential PET-OMat, first guess at the structure, which DFT may not use (4 atoms): 8 s on 4 vCPUs (Intel Xeon).", "The learned potential PET-OMat, screening and relaxations of candidate slabs, 3 runs (at most 128 atoms): from 27 s (1 face) to 1.8 min (12 faces) on 16 vCPUs, summing to 2.9 min.", "r²SCAN single point, 12 runs: from 6 s (4 atoms, 156 k-points) to 36 s (24 atoms, 24 k-points, cell with vacuum) on 4 vCPUs, summing to 3.8 min.", "r²SCAN single point (40 atoms, 12 k-points, cell with vacuum): 24 s on 16 vCPUs (AMD EPYC).", "r²SCAN relaxation in a fixed cell, 5 runs (cell with vacuum): from 9 s (32 atoms, 9 k-points, 2 steps) to 29 s (40 atoms, 9 k-points, 4 steps) on 16 vCPUs (AMD EPYC), summing to 77 s.", "r²SCAN relaxation in a fixed cell (24 atoms, 9 k-points, cell with vacuum, 3 steps): 18 s on 4 vCPUs (AMD EPYC).", "r²SCAN single point with band energies, 3 runs (cell with vacuum): from 23 s (32 atoms, 16 k-points, bands at 17 k-points) to 55 s (40 atoms, 12 k-points, bands at 22 k-points) on 16 vCPUs (AMD EPYC), summing to 1.8 min.", "r²SCAN single point with band energies, 2 runs (4 atoms, bands at 1 k-point): 5 s (108 k-points) and 6 s (64 k-points) on 4 vCPUs (AMD EPYC).", "HSE06 single point (4 atoms, 64 k-points): 6 s on 16 vCPUs (AMD EPYC).", "HSE06 single point, 3 runs (cell with vacuum): from 94 s (16 atoms, 12 k-points) to 5.5 min (28 atoms, 6 k-points) on 16 vCPUs (AMD EPYC), summing to 9.3 min.", "Together these used 4.5 vCPU-hours.", "These runs were for 3 cuts of its faces together."]}}